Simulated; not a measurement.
{"formula": "TiRu7O16", "space_group": "Immm", "property": "surface energy and work function", "of": {"face": "(1 0 0)", "termination": "4 O, with TiRu7O8 at 1.26 Å beneath it as cut"}, "method": {"name": "r²SCAN on a slab", "program": "dft", "known_error": "In our r²SCAN tests on four faces of Fe and Ni, work functions were 0.25 to 1.0 eV too low, and Fe's mean surface energy matched measurement; other magnets' are untested."}, "notes": ["Those differ slightly, which adds to the error of any difference between the runs, and can by itself fail a check.", "The slab was started in the crystal's magnetic order, and no other was tried at the face.", "The surface stress is rough: in our test on one face of a metal, it went from 0.8 to 1.9 N/m with the mesh and the thickness.", "The moments are sizes, for each element's outermost atoms, however deep those lie. Each is within a sphere whose radius is about 0.4 of its atom's shortest bond, so a change in that bond at the face changes the value by that alone.", "The cut breaks 7.6 Ru–O (1.93 to 1.95 Å) and 2.5 Ti–O (1.96 Å) bonds per nm², for the two new faces together.", "The slab is bare and stoichiometric. A learned potential (PET-OMat) chose its cut and starting positions, from which r²SCAN relaxed it. A reconstruction may have been missed, and no other thickness was tried.", "The remaining notes are on the crystal's structure and ground state.", "Without a U, r²SCAN can turn an insulating oxide or halide with moments into a metal.", "r²SCAN can give a metal moments that are too large, or that the real one lacks, and can choose the wrong order."], "caution": "The crystal's structure or ground state is in some doubt; see the notes after the results.", "values": {"surface_energy_J_per_m2": 1.11, "work_function_eV": 5.77, "tensile_surface_stress_averaged_over_directions_N_per_m": 1.4, "outer_atoms_move_out_from_slab_middle_A": {"O": 0.0}, "moment_within_spheres_of_topmost_atoms_μB": {"Ru": {"least": 0.66, "greatest": 1.08}}, "their_moment_within_spheres_in_the_crystal_μB": {"Ru": 0.86}}, "structure": {"cell": {"a": 6.401, "b": 6.406, "c": 12.325}, "sites": [["Ti", "2a", 0, 0, 0], ["Ru", "2c", 0.5, 0.5, 0], ["Ru", "4i", 0, 0, 0.2483], ["Ru", "4j", 0.5, 0, 0.126], ["Ru", "4j", 0.5, 0, 0.3744], ["O", "4e", 0.3061, 0, 0], ["O", "4f", 0.1958, 0.5, 0], ["O", "8l", 0, 0.1962, 0.374], ["O", "8l", 0, 0.1973, 0.1222], ["O", "8m", 0.3018, 0, 0.2499]], "relaxed_in": "r²SCAN", "starting_structure": "an ordered model of a disordered alloy, made by putting other elements into a structure from the Materials Project or the Crystallography Open Database and relaxing it with the learned potential PET-OMat", "slab": {"atoms": 96, "thickness_A": 12.8, "surface_cell": {"a": 6.41, "b": 12.32, "gamma": 90.0}}}, "ground_state": {"method": "r²SCAN", "program": "dft", "energy_above_hull_meV_per_atom": 22, "magnetic_order": "ferrimagnetic"}, "notes_on_the_results": {"notes": ["The remaining notes are on the crystal's structure and ground state.", "The ground state leaves out spin–orbit coupling, which is strong on Ru, and can change or remove the moments, and with them the order and any gap."]}, "run_times": {"this_property": ["The learned potential PET-OMat, first guess at the structure, which DFT may not use (24 atoms): 8 s on 4 vCPUs (AMD EPYC).", "The learned potential PET-OMat, screening and relaxations of candidate slabs, 4 runs: from 87 s (at most 96 atoms, 1 face) to 6.5 min (at most 96 atoms, 11 faces) on 16 vCPUs (AMD EPYC), summing to 14 min.", "r²SCAN relaxation in a fixed cell, 3 runs (spin-polarised, cell with vacuum): from 1.9 min (48 atoms, 36 k-points, 6 steps) to 6.9 min (48 atoms, 30 k-points, 11 steps) on 16 vCPUs (AMD EPYC), summing to 12 min.", "r²SCAN single point, 5 runs (spin-polarised): from 1.8 min (24 atoms, 891 k-points) to 6.7 min (48 atoms, 72 k-points, cell with vacuum) on 16 vCPUs (AMD EPYC), summing to 19 min.", "r²SCAN single point (48 atoms, 81 k-points, spin-polarised, cell with vacuum): 6.2 min on 16 vCPUs (AMD EPYC).", "Together these used 14 vCPU-hours.", "These runs were for 3 cuts of its faces together."]}}